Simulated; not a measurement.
{"series": "CH2CHCHCO* + O* → CHCHCHCO* + OH*, on the clean faces of conductors", "what_changes": "the face", "about": "These values are gathered from the members' own records, and the series may have further members that aren't given here. A pair of members is compared in the methods that have both. The methods disagree on it if two put it in opposite orders, each by more than any stated margin, and it's otherwise too close to tell if one is within that margin. Signs are counted likewise. A percentage is null where the mean size is within the margin. Agreement between methods doesn't show that they're right.", "quantities": [{"quantity": "the reaction's energy, in eV", "methods_and_checks": ["Plane-wave PAW DFT. rev-vdW-DF2 made the structures and vibrations, from starts that learned potentials proposed, and r²SCAN+rVV10, optB88-vdW and RPBE are single points on those structures. optB88-vdW is close kin to rev-vdW-DF2, so their agreement shows little, and RPBE has no dispersion, so it binds large fragments too weakly. A star marks what is adsorbed. Each fragment is alone in its cell on a clean face, where a film that grows is crowded and rough. Energies are electronic, with no zero-point energy unless they say so. Against 9 binding energies of H, O and small molecules on Ru, Rh and Ir, derived from measurements, the mean absolute error was 0.33 eV (29% of the mean size) in rev-vdW-DF2, 0.49 (43%) in r²SCAN+rVV10, 0.33 (29%) in optB88-vdW and 0.29 (25%) in RPBE. In rev-vdW-DF2, all of them were too strong. RPBE's error is mostly that of NH₃ and two alkanes, which it binds too weakly or not at all. In rev-vdW-DF2, 7 differences between them of over 0.2 eV (0.61 on average) were 25% off, and 100% had the right sign. So rev-vdW-DF2 missed our pass mark (0.2 eV and 25%, with differences under 50% off and 85% right in sign). Trends between faces are barely tested. No measured case had a halogen, a precursor or a large ligand, or was on Mo or a compound."], "members": [{"member": "Rh(111)", "rev-vdW-DF2": 0.31, "r²SCAN+rVV10": 0.24, "optB88-vdW": 0.44, "RPBE": 0.46}, {"member": "Rh(211)", "rev-vdW-DF2": -0.22, "r²SCAN+rVV10": -0.33, "optB88-vdW": -0.16, "RPBE": -0.03}, {"member": "Ru(0001)", "rev-vdW-DF2": 0.35, "r²SCAN+rVV10": 0.37, "optB88-vdW": 0.48, "RPBE": 0.43}], "agreement": {"margin": 0.05, "all methods but RPBE": {"on_each_member's_sign": {"agree": 3, "disagree": 0}, "on_each_pair's_order": {"agree": 2, "disagree": 0, "too_close_to_tell": 1}}, "all methods": {"on_each_member's_sign": {"agree": 2, "disagree": 0, "too_close_to_tell": 1}, "on_each_pair's_order": {"agree": 2, "disagree": 0, "too_close_to_tell": 1}}, "r²SCAN+rVV10 against rev-vdW-DF2": {"on_each_member's_sign": {"agree": 3, "disagree": 0}, "on_each_pair's_order": {"agree": 2, "disagree": 0, "too_close_to_tell": 1}, "mean_difference": -0.0533, "mean_absolute_difference_as_percent_of_the_mean_size": 22.7, "mean_absolute_difference_in_changes_between_members_as_percent_of_their_mean_size": 22.8}, "optB88-vdW against rev-vdW-DF2": {"on_each_member's_sign": {"agree": 3, "disagree": 0}, "on_each_pair's_order": {"agree": 2, "disagree": 0, "too_close_to_tell": 1}, "mean_difference": 0.107, "mean_absolute_difference_as_percent_of_the_mean_size": 36.4, "mean_absolute_difference_in_changes_between_members_as_percent_of_their_mean_size": 12.3}, "RPBE against rev-vdW-DF2": {"on_each_member's_sign": {"agree": 2, "disagree": 0, "too_close_to_tell": 1}, "on_each_pair's_order": {"agree": 2, "disagree": 0, "too_close_to_tell": 1}, "mean_difference": 0.14, "mean_absolute_difference_as_percent_of_the_mean_size": 47.7, "mean_absolute_difference_in_changes_between_members_as_percent_of_their_mean_size": 19.3}}}, {"quantity": "the barrier, as the rise from the reactants to the highest of them, the top and the products, in eV", "methods_and_checks": ["Plane-wave PAW DFT. rev-vdW-DF2 made the structures and vibrations, from starts that learned potentials proposed, and r²SCAN+rVV10, optB88-vdW and RPBE are single points on those structures. optB88-vdW is close kin to rev-vdW-DF2, so their agreement shows little, and RPBE has no dispersion, so it binds large fragments too weakly. A star marks what is adsorbed. Each fragment is alone in its cell on a clean face, where a film that grows is crowded and rough. Energies are electronic, with no zero-point energy unless they say so. Against 15 barriers of small molecules on Ru, Rh, Ir and NiAl, derived from measurements (three are those of functionals that match molecular beams, one of them RPBE), the mean absolute error was 0.41 eV (46% of the mean size) in rev-vdW-DF2, 0.50 (55%) in r²SCAN+rVV10, 0.35 (39%) in optB88-vdW and 0.16 (18%) in RPBE. On average rev-vdW-DF2 put the 7 from the gas 0.56 eV (77%) too low, the 5 splittings on the surface 0.29 eV (31%) too low and the 3 recombinations 0.28 eV (22%) too high. In rev-vdW-DF2, 29 differences between them of over 0.2 eV (0.87 on average) were 58% off, and 86% had the right sign. So rev-vdW-DF2 missed our pass mark (0.2 eV and 25%, with differences under 50% off and 85% right in sign). RPBE met it. Trends between faces are barely tested. No measured case had a halogen, a precursor or a large ligand, or was on Mo or a silicide."], "members": [{"member": "Rh(111)", "rev-vdW-DF2": 1.58, "r²SCAN+rVV10": 1.67, "optB88-vdW": 1.7, "RPBE": 1.71}, {"member": "Rh(211)", "rev-vdW-DF2": 1.25, "r²SCAN+rVV10": 1.24, "optB88-vdW": 1.35, "RPBE": 1.62}, {"member": "Ru(0001)", "rev-vdW-DF2": 1.63, "r²SCAN+rVV10": 1.71, "optB88-vdW": 1.8, "RPBE": 1.75}], "agreement": {"margin": 0.05, "all methods but RPBE": {"on_each_member's_sign": {"agree": 3, "disagree": 0}, "on_each_pair's_order": {"agree": 2, "disagree": 0, "too_close_to_tell": 1}}, "all methods": {"on_each_member's_sign": {"agree": 3, "disagree": 0}, "on_each_pair's_order": {"agree": 2, "disagree": 0, "too_close_to_tell": 1}}, "r²SCAN+rVV10 against rev-vdW-DF2": {"on_each_member's_sign": {"agree": 3, "disagree": 0}, "on_each_pair's_order": {"agree": 2, "disagree": 0, "too_close_to_tell": 1}, "mean_difference": 0.0533, "mean_absolute_difference_as_percent_of_the_mean_size": 4.0, "mean_absolute_difference_in_changes_between_members_as_percent_of_their_mean_size": 26.3}, "optB88-vdW against rev-vdW-DF2": {"on_each_member's_sign": {"agree": 3, "disagree": 0}, "on_each_pair's_order": {"agree": 2, "disagree": 0, "too_close_to_tell": 1}, "mean_difference": 0.13, "mean_absolute_difference_as_percent_of_the_mean_size": 8.7, "mean_absolute_difference_in_changes_between_members_as_percent_of_their_mean_size": 18.4}, "RPBE against rev-vdW-DF2": {"on_each_member's_sign": {"agree": 3, "disagree": 0}, "on_each_pair's_order": {"agree": 2, "disagree": 0, "too_close_to_tell": 1}, "mean_difference": 0.207, "mean_absolute_difference_as_percent_of_the_mean_size": 13.9, "mean_absolute_difference_in_changes_between_members_as_percent_of_their_mean_size": 65.8}}}]}